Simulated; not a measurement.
{"material": "amorphous SiO₂/largely crystalline HfO₂ with an oxide layer of 75% In and 25% Mg", "family": "dipole layers between amorphous silica and largely crystalline hafnia", "design": {"dopant": "Mg", "codopant": "In", "share": 75}, "added_cations_1e14_per_cm2": {"In": 5.44, "Mg": 1.81}, "method": "Learned potentials made this structure. NEP89 quenched the two films, and PET-MAD relaxed them, and then, with every mass set to 25 u, melted the middle of the stack at 5000 K, held it at 3200 K for 4.5 ps, cooled it to 1400 K in 9 ps and then to 100 K, and relaxed it. r²SCAN at 500 eV (PAW, Γ point, dipole correction) then relaxed it for up to 12 steps, towards 0.12 eV/Å. Atoms tagged 0 stayed where the potentials put them, and those tagged 2 moved as one body. The undoped stacks' and crystalline oxides' values were calculated beforehand in the DFT code, with the same PAW files. A threshold shift is the vacuum step of a blank, which is the same stack with a layer of HfO₂, less this stack's.", "check_against_measurements": "This method missed its check: for six elements, differences between mean shifts were 0.32 V off, where 0.25 was allowed and predicting no change gives 0.44. That supports a large change's direction, and not its size. The other quantities are unchecked. No measured shift was compared for In.", "limits": "There is no silicon channel, gate metal or fixed charge, and the layer was put at the interface by hand. The potentials have no explicit long-range electrostatics. PET-MAD's energies favour large dipoles more than r²SCAN's do, so it probably exaggerates differences between layers. The slab's free faces can set its gap. The melt's height is fixed by an assumed volume for each oxide, which the added thickness mostly repeats.", "note": "This is one small glass. Its step scatters from glass to glass by 0.6 to 1.2 V, depending on the layer, so only the mean of many is a prediction. A state's shares are as the DFT code divides it among the atoms, and another division would give other shares.", "zero_of_the_shifts": "The blank only adds HfO₂ to HfO₂, which should shift nothing, yet its vacuum step lies 0.26 ± 0.05 V from that of the stack with no layer, for an unknown cause. So the zero of these shifts is unsure by about that much, and those from the blank were mostly more negative than the measured ones.", "threshold_shift_of_all_cells_V": {"mean": -0.276, "standard_error": 0.065, "cells": 128, "mean_from_the_stack_with_no_layer": -0.012}, "r2SCAN": {"vacuum_step_hafnia_less_silica_eV": -0.454, "slab_gap_eV": 2.531, "highest_filled_state_shares": {"Si": 0.0, "O": 0.95, "Hf": 0.05, "In": 0.0, "Mg": 0.0}, "lowest_empty_state_shares": {"Si": 0.01, "O": 0.54, "Hf": 0.04, "In": 0.4, "Mg": 0.01}, "threshold_shift_V": -1.147, "largest_force_left_eV_per_angstrom": 0.108, "dopants": {"In": {"effective_coordination_number": 4.76, "oxygen_bond_angstrom": 2.147, "share_of_its_oxygens_on_Si": 0.1, "share_of_its_oxygens_on_Hf": 0.86}, "Mg": {"effective_coordination_number": 4.61, "oxygen_bond_angstrom": 2.042, "share_of_its_oxygens_on_Si": 0.2, "share_of_its_oxygens_on_Hf": 0.9}}, "Si_O_Si_bridges": 46, "oxygens_on_one_Si": 4, "O_O_bonds": 0}, "structure_from_the_learned_potentials": {"cell_angstrom": [10.5, 10.5, 29.0], "elements": "Si Si Si Si O Si O O O O O O O O Si O Si O O O O Si Si O Si O Si Si O Si O Si O O Si O O Si Si O Si O O O Si O Si O O O O O O O O Si O O O Si O O O O O O Si O O O Si O O O O Hf Hf Hf O O Hf O Hf O Hf O O Hf O O Hf Hf O O Hf Hf O O Hf Hf O O O O Hf O O Hf O Hf O O Hf O O O O O O O Hf O O O O Hf Hf O O O O O Hf Hf O O O O O O O O Hf Hf O In O O O O O Mg In In O In In O O O In Mg O", "tags": "1011010101001010100110011001000000101001000111001101111100101101010111101222222221111221111221211111112211122121212122121112112122111222121222221111111111111111111", "positions_angstrom": [[4.035, 0.041, 13.868], [0.029, 0.477, 6.409], [4.328, 1.198, 11.157], [1.435, 1.05, 10.07], [0.359, 4.674, 5.77], [9.441, 2.536, 11.186], [9.82, 3.483, 7.792], [9.458, 9.091, 12.26], [0.684, 6.24, 7.98], [8.845, 1.246, 11.942], [0.181, 1.954, 5.758], [3.672, 9.9, 8.062], [10.215, 7.598, 10.159], [10.15, 7.222, 5.781], [4.497, 3.924, 9.712], [7.643, 7.976, 5.859], [10.29, 6.197, 9.316], [6.54, 6.491, 7.657], [8.519, 3.264, 5.489], [4.958, 10.496, 10.263], [1.311, 8.08, 12.284], [5.299, 6.483, 8.669], [2.772, 0.63, 7.46], [2.683, 1.041, 11.127], [8.358, 10.184, 11.655], [7.267, 3.893, 7.712], [9.726, 9.904, 8.93], [3.121, 5.101, 12.012], [4.418, 3.445, 8.161], [9.18, 8.419, 6.286], [9.658, 9.838, 5.61], [4.358, 3.107, 6.59], [4.987, 6.878, 5.578], [2.139, 1.494, 8.688], [0.15, 5.028, 11.971], [1.559, 10.446, 6.618], [4.985, 9.958, 15.043], [0.732, 6.16, 6.35], [6.57, 6.749, 6.069], [5.228, 7.996, 9.275], [3.713, 6.039, 6.241], [9.44, 8.628, 7.905], [3.912, 6.239, 7.845], [4.908, 2.597, 10.572], [4.246, 9.27, 9.469], [3.494, 6.698, 12.086], [8.556, 4.02, 8.666], [9.779, 0.637, 7.854], [4.716, 1.057, 12.747], [9.873, 6.391, 12.45], [2.232, 6.563, 5.848], [0.382, 2.156, 10.556], [5.489, 5.244, 9.716], [7.043, 9.921, 12.468], [8.464, 3.13, 10.021], [10.31, 7.831, 11.779], [7.074, 5.351, 5.418], [8.817, 5.601, 8.989], [9.71, 3.743, 12.27], [9.993, 3.36, 6.181], [0.444, 5.154, 10.379], [3.047, 1.158, 14.593], [3.708, 4.437, 5.893], [0.63, 10.14, 9.792], [3.584, 1.677, 6.501], [1.617, 4.899, 12.652], [7.146, 3.866, 6.087], [3.181, 4.518, 10.484], [3.062, 8.72, 10.44], [8.506, 10.015, 10.009], [2.873, 8.199, 11.958], [5.812, 2.971, 5.857], [9.366, 0.168, 18.002], [0.743, 6.601, 23.529], [7.747, 6.601, 23.522], [4.246, 10.482, 22.051], [5.995, 2.647, 23.152], [7.746, 10.484, 22.053], [5.996, 4.117, 21.759], [9.498, 6.646, 21.566], [9.495, 2.646, 23.158], [5.914, 10.432, 17.93], [4.383, 8.998, 17.197], [0.67, 2.771, 20.143], [1.658, 1.556, 16.141], [5.997, 6.645, 21.566], [9.496, 4.118, 21.768], [4.232, 4.313, 17.799], [4.156, 7.258, 15.927], [4.228, 0.617, 19.952], [7.712, 9.394, 18.055], [7.746, 5.232, 22.048], [7.742, 3.794, 23.579], [0.704, 5.514, 20.009], [0.746, 5.234, 22.054], [6.036, 6.362, 15.872], [2.558, 0.379, 17.729], [7.758, 5.473, 19.81], [1.079, 4.1, 18.672], [2.407, 1.419, 19.5], [7.93, 2.581, 19.367], [4.29, 8.044, 18.964], [2.492, 1.398, 21.569], [2.495, 9.37, 21.768], [9.617, 1.576, 19.502], [2.967, 3.235, 18.986], [0.189, 2.574, 15.141], [0.744, 10.484, 22.054], [5.998, 1.394, 21.568], [5.928, 6.825, 19.443], [2.492, 6.648, 21.57], [5.925, 5.574, 17.84], [4.246, 5.233, 22.05], [9.835, 4.982, 17.954], [4.247, 6.599, 23.524], [2.278, 8.547, 17.033], [9.495, 9.369, 21.762], [4.246, 3.792, 23.577], [2.429, 5.563, 17.823], [5.996, 9.366, 21.762], [6.078, 1.353, 19.411], [7.714, 0.122, 19.892], [4.345, 5.494, 19.848], [0.745, 1.352, 23.529], [0.774, 0.113, 19.813], [9.558, 6.716, 19.331], [2.496, 2.646, 23.154], [9.471, 8.064, 17.529], [7.744, 9.043, 23.579], [0.742, 9.044, 23.58], [5.598, 2.934, 18.273], [7.985, 5.574, 16.137], [0.715, 9.475, 17.982], [2.494, 7.897, 23.156], [4.246, 9.041, 23.578], [0.746, 3.794, 23.582], [0.764, 7.917, 19.27], [7.746, 1.351, 23.528], [0.537, 2.246, 17.802], [4.245, 1.35, 23.523], [2.496, 4.119, 21.765], [9.495, 1.397, 21.572], [5.996, 7.895, 23.152], [9.495, 7.895, 23.152], [0.505, 10.401, 16.018], [7.594, 4.143, 18.038], [3.439, 9.263, 13.05], [0.218, 6.239, 15.358], [5.05, 4.56, 15.758], [6.277, 8.014, 17.209], [7.755, 7.952, 19.46], [6.778, 9.384, 14.292], [8.952, 7.492, 15.569], [2.088, 6.739, 16.12], [7.115, 7.463, 14.555], [3.962, 3.216, 14.586], [9.7, 4.317, 15.804], [8.29, 2.855, 16.446], [4.14, 4.27, 12.924], [2.921, 3.218, 16.378], [9.182, 1.052, 15.955], [2.566, 6.881, 19.565], [8.086, 9.768, 15.778]]}, "structure_after_r2SCAN": {"cell_angstrom": [10.5, 10.5, 29.0], "elements": "Si Si Si Si O Si O O O O O O O O Si O Si O O O O Si Si O Si O Si Si O Si O Si O O Si O O Si Si O Si O O O Si O Si O O O O O O O O Si O O O Si O O O O O O Si O O O Si O O O O Hf Hf Hf O O Hf O Hf O Hf O O Hf O O Hf Hf O O Hf Hf O O Hf Hf O O O O Hf O O Hf O Hf O O Hf O O O O O O O Hf O O O O Hf Hf O O O O O Hf Hf O O O O O O O O Hf Hf O In O O O O O Mg In In O In In O O O In Mg O", "tags": "1011010101001010100110011001000000101001000111001101111100101101010111101222222221111221111221211111112211122121212122121112112122111222121222221111111111111111111", "positions_angstrom": [[4.207, -0.251, 13.644], [0.029, 0.477, 6.409], [4.369, 1.163, 11.099], [1.441, 1.06, 10.082], [0.359, 4.674, 5.77], [9.426, 2.535, 11.213], [9.82, 3.483, 7.792], [9.52, 9.157, 12.209], [0.684, 6.24, 7.98], [8.757, 1.248, 11.914], [0.181, 1.954, 5.758], [3.672, 9.9, 8.062], [10.209, 7.613, 10.136], [10.15, 7.222, 5.781], [4.506, 3.893, 9.698], [7.643, 7.976, 5.859], [10.284, 6.2, 9.314], [6.54, 6.491, 7.657], [8.519, 3.264, 5.489], [4.946, 10.425, 10.242], [1.358, 8.055, 12.216], [5.299, 6.483, 8.669], [2.772, 0.63, 7.46], [2.72, 1.037, 11.11], [8.343, 10.171, 11.605], [7.267, 3.893, 7.712], [9.726, 9.904, 8.93], [3.091, 4.986, 11.909], [4.418, 3.445, 8.161], [9.18, 8.419, 6.286], [9.658, 9.838, 5.61], [4.358, 3.107, 6.59], [4.987, 6.878, 5.578], [2.139, 1.494, 8.688], [0.127, 5.049, 12.007], [1.559, 10.446, 6.618], [5.076, 9.519, 14.773], [0.732, 6.16, 6.35], [6.57, 6.749, 6.069], [5.27, 7.992, 9.265], [3.713, 6.039, 6.241], [9.44, 8.628, 7.905], [3.912, 6.239, 7.845], [4.962, 2.556, 10.524], [4.238, 9.223, 9.421], [3.477, 6.568, 11.857], [8.556, 4.02, 8.666], [9.779, 0.637, 7.854], [4.832, 0.999, 12.677], [9.873, 6.452, 12.462], [2.232, 6.563, 5.848], [0.386, 2.147, 10.622], [5.46, 5.24, 9.723], [7.028, 9.762, 12.344], [8.48, 3.141, 10.027], [10.34, 7.874, 11.743], [7.074, 5.351, 5.418], [8.817, 5.601, 8.989], [9.672, 3.761, 12.303], [9.993, 3.36, 6.181], [0.402, 5.173, 10.409], [3.091, 0.711, 14.32], [3.708, 4.437, 5.893], [0.622, 10.157, 9.799], [3.584, 1.677, 6.501], [1.614, 4.851, 12.602], [7.146, 3.866, 6.087], [3.118, 4.375, 10.393], [2.974, 8.599, 10.221], [8.491, 10.024, 9.968], [2.888, 8.062, 11.739], [5.812, 2.971, 5.857], [9.411, -0.488, 17.526], [0.792, 5.921, 23.046], [7.796, 5.921, 23.039], [4.296, 9.802, 21.568], [6.045, 1.967, 22.669], [7.795, 9.804, 21.57], [6.045, 3.437, 21.276], [9.547, 5.966, 21.083], [9.544, 1.966, 22.675], [5.951, 9.785, 17.481], [4.398, 8.369, 16.754], [0.729, 2.11, 19.633], [1.604, 0.999, 15.728], [6.046, 5.965, 21.083], [9.546, 3.438, 21.284], [4.268, 3.72, 17.432], [4.178, 6.643, 15.426], [4.274, -0.074, 19.472], [7.75, 8.752, 17.552], [7.796, 4.552, 21.566], [7.791, 3.114, 23.096], [0.731, 4.841, 19.521], [0.795, 4.554, 21.571], [6.058, 5.746, 15.395], [2.569, -0.212, 17.236], [7.805, 4.802, 19.345], [1.115, 3.459, 18.162], [2.469, 0.754, 19.043], [7.968, 1.916, 18.883], [4.337, 7.394, 18.504], [2.542, 0.718, 21.086], [2.544, 8.69, 21.285], [9.657, 0.922, 19.02], [2.99, 2.567, 18.506], [0.148, 1.911, 14.595], [0.793, 9.804, 21.571], [6.047, 0.714, 21.086], [5.99, 6.193, 18.996], [2.541, 5.969, 21.088], [6.006, 4.979, 17.386], [4.295, 4.553, 21.567], [9.845, 4.342, 17.46], [4.297, 5.919, 23.041], [2.309, 7.905, 16.54], [9.544, 8.689, 21.28], [4.296, 3.112, 23.094], [2.488, 5.0, 17.443], [6.046, 8.687, 21.279], [6.125, 0.692, 18.945], [7.76, -0.544, 19.409], [4.415, 4.814, 19.367], [0.794, 0.672, 23.046], [0.824, -0.541, 19.315], [9.595, 6.035, 18.836], [2.545, 1.966, 22.671], [9.514, 7.398, 17.018], [7.794, 8.363, 23.096], [0.792, 8.364, 23.097], [5.62, 2.301, 17.856], [7.998, 4.938, 15.596], [0.732, 8.808, 17.49], [2.544, 7.217, 22.673], [4.296, 8.361, 23.095], [0.795, 3.114, 23.099], [0.781, 7.264, 18.788], [7.795, 0.672, 23.045], [0.427, 1.662, 17.292], [4.294, 0.67, 23.04], [2.545, 3.439, 21.282], [9.544, 0.718, 21.089], [6.045, 7.215, 22.669], [9.544, 7.216, 22.669], [0.531, 9.804, 15.541], [7.609, 3.478, 17.561], [3.68, 9.089, 12.67], [0.255, 5.546, 14.927], [5.12, 3.885, 15.433], [6.295, 7.406, 16.676], [7.795, 7.28, 18.937], [6.782, 8.796, 13.99], [8.991, 6.806, 15.06], [2.139, 6.04, 15.669], [7.112, 6.868, 14.065], [3.921, 2.759, 14.228], [9.684, 3.646, 15.298], [8.257, 2.212, 15.949], [4.116, 4.185, 12.82], [2.722, 2.822, 15.945], [9.185, 0.422, 15.468], [2.588, 6.259, 19.1], [8.125, 9.127, 15.376]]}, "run_times": ["melt and quench of 2 cells with the learned potential PET-MAD, 64 runs (163 atoms): 2,043 to 5,865 s each on 4 vCPUs (AMD EPYC, Intel Xeon).", "r²SCAN relaxation, 128 runs (163 atoms): 87 to 713 s each on 16 vCPUs (AMD EPYC, Intel Xeon).", "HSE06 single point, 4 runs (163 atoms): 634 to 851 s each on 16 vCPUs (AMD EPYC, Intel Xeon)."]}